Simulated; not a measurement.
{"formula": "BaUS3", "space_group": "Imma", "property": "relaxed structure and formation energy", "method": {"name": "r²SCAN+rVV10", "program": "dft", "known_error": "On compounds of Pa to Cm in our tests, with or without rVV10, it missed over 50 measured formation enthalpies by 0.07 to 0.08 eV per atom and 147 volumes by 2.2% on average. Its competing phases and elements may have used any of our builds. Put on one zero, their energies agreed within 0.13 meV per atom in nine of ten, but about one magnetic run in fifty ended in another state."}, "notes": ["A learned potential took the relaxation's first steps, and DFT finished it. No distortion of lower symmetry was looked for, except any that an order of spins or orbitals brings, so the crystal may be unstable against one.", "The hull is built from a list of measured and predicted phases of these elements, in the same method. Most of those were relaxed by a learned potential and then loosely by DFT, which in a few left the potential's cell as it was.", "In our tests the cohesive energies of Th to Cm missed by up to 1 eV per atom.", "A label such as S1 counts that element's sites, in the structure's order.", "The formation energy is relative to bcc Ba, α-U and orthorhombic S₈.", "A partly filled 5f shell has several states in r²SCAN, and a calculation can end in one that is up to 0.1 eV per atom above the lowest, with another gap and another ranking of the magnetic orders.", "The moments on uranium are the spins alone, without the orbital moment, which opposes the spin and is usually as large or larger. The real moments on uranium, and their order, may be quite different, or they may vanish.", "Uranium has no stable isotope, so this crystal is radioactive.", "r²SCAN+rVV10 can choose the wrong magnetic order, or give one to a crystal that really has none."], "caution": "Some of these results are doubtful; see the notes after them.", "structure": {"cell": {"a": 7.295, "b": 10.317, "c": 7.492}, "sites": [["Ba", "4e", 0, 0.25, 0.485], ["U", "4a", 0, 0, 0], ["S", "4e", 0, 0.25, 0.904], ["S", "8g", 0.25, 0.0555, 0.25]], "relaxed_in": "r²SCAN+rVV10", "before_relaxation": {"source": "a calculated one from the Alexandria database", "space_group": "Imma", "cell": {"a": 7.336, "b": 10.352, "c": 7.46}, "sites": [["Ba", "4e", 0, 0.25, 0.4851], ["U", "4a", 0, 0, 0], ["S", "4e", 0, 0.25, 0.9108], ["S", "8g", 0.25, 0.0498, 0.25]]}}, "values": {"formation_energy_eV_per_atom": -2.093, "energy_above_hull_meV_per_atom": 30, "cohesive_energy_eV_per_atom": 5.59, "band_gap_eV": 0.38, "gap_is_direct": false, "least_direct_gap_eV": 0.4, "density_g_per_cm3": 5.55, "volume_Å3_per_atom": 28.2, "magnetic_order": "ferromagnetic", "kind_of_order_is_decided_in_this_method": false, "net_moment_μB_per_formula_unit": 2.0, "dimensions_of_bonding": 3, "is_polar": false, "nearest_neighbours_Å": {"U–S": 2.68, "Ba–S": 3.14}, "neighbours": {"Ba": "7 S (1 at 3.14, 4 at 3.23 and 2 at 3.74 Å) [4 more S at 4.15 Å]", "U": "6 S at 2.68 Å [US₆ octahedron, angles 86 to 94°]", "S1": "2 U at 2.68 Å (149° apart) and 3 Ba (1 at 3.14 and 2 at 3.74 Å)", "S2": "2 U at 2.68 Å (155° apart) and 2 Ba at 3.23 Å"}, "lowest_mixture_of_other_formulas": [{"formula": "BaU2S5", "space_group": "P2_1/c", "share_of_atoms": 0.533, "formation_energy_eV_per_atom": -2.038, "structure_is_from": "the Materials Project"}, {"formula": "Ba2US4", "space_group": "Pbam", "share_of_atoms": 0.467, "formation_energy_eV_per_atom": -2.22, "structure_is_from": "Alexandria"}], "energy_above_that_mixture_meV_per_atom": 30}, "measured": ["Measured on BaUS3 (GdFeO3 type, Pnma): density 5.6 g/cm³ (X-ray density, X-ray powder diffraction).", "Measured on BaUS3 (Pnma): volume 27.70 Å³/atom (100 K, diffraction)."], "notes_on_the_results": {"notes": ["Through its 7 S, Ba shares edges with 4 Ba and 6 U, and corners with 2 Ba and 2 U. Through its 6 S, U shares edges with 6 Ba, and corners with 2 Ba and 6 U (U–S–U 149 to 155°).", "Another structure of this formula, a measured one (COD 1562720) in space group Pnma, lies 18 meV per atom below the crystal. That structure has a formation energy of −2.111 eV per atom and 28.1 Å³ per atom, and is listed with 20 atoms in its primitive cell. On its own mesh of k-points, that structure's gap is 0.5 eV in r²SCAN+rVV10 (a full calculation may find another magnetic order, and a gap that differs by about 1 eV).", "The magnetic order is undecided, since the states that were compared may fill their orbitals differently.", "The gap depends on the magnetic order: on the k-points of the final runs in r²SCAN+rVV10, an order with opposed spins at +12.4 meV per U has a gap about 0.4 eV wider than the given order's.", "The band gap is indirect, from a point near k = (0, 0, 0.34) to Γ. At their nearest, the two edges' k-points lie 0.28 Å⁻¹ apart. Both edges of the gap belong to the majority spin. The least direct gap within one spin lies at Γ. r²SCAN puts the filled 5f levels of uranium too high and the empty ones too low, so the real gap may be much wider than r²SCAN's. Here k is in the reciprocal axes of the conventional cell.", "Its bands and formation energy have no values with spin–orbit coupling, since the further runs for that didn't find the crystal's gap again, even without the coupling. In r²SCAN+rVV10 their gaps are 0.08 eV with it and 0.14 eV without it, on their own k-mesh."]}, "run_times": {"relaxation_and_ground_state": ["The learned potential PET-OMat, first guess at the structure, which DFT may not use (10 atoms): 14 s on 4 vCPUs (Intel Xeon).", "r²SCAN+rVV10 single point, 5 runs (10 atoms): from 15 s (4×4×4 k-mesh, light settings) to 31 s (45 k-points, spin-polarised) on 4 vCPUs (Intel Xeon), summing to 2.0 min.", "r²SCAN+rVV10 single point, 8 runs (spin-polarised): from 10 s (20 atoms, 32 k-points, light settings) to 29 s (10 atoms, 192 k-points) on 16 vCPUs, summing to 2.4 min.", "r²SCAN+rVV10 relaxation, 3 runs (spin-polarised): from 3.0 min (10 atoms, 4×4×4 k-mesh, 6 steps) to 73 min (20 atoms, 32 k-points, 19 steps) on 16 vCPUs (Intel Xeon), summing to 92 min.", "r²SCAN+rVV10 relaxation (20 atoms, 72 k-points, spin-polarised, 2 steps): 7.1 min on 32 vCPUs (Intel Xeon).", "r²SCAN+rVV10 relaxation, with its SCF unconverged, 3 runs (20 atoms, spin-polarised): from 2.0 min (72 k-points) to 5.2 min (32 k-points) on 16 vCPUs (Intel Xeon), summing to 9.6 min.", "r²SCAN+rVV10 single point, 2 runs (20 atoms, 72 k-points, spin-polarised): 11 min each on 16 vCPUs (Intel Xeon).", "r²SCAN+rVV10 single point with band energies, 4 runs (10 atoms, spin-polarised): from 11 s (48 k-points, bands at 18 k-points) to 31 s (5×5×5 k-mesh, bands at 95 k-points) on 16 vCPUs (Intel Xeon), summing to 84 s.", "r²SCAN+rVV10+SOC single point with band energies, 2 runs (10 atoms, 48 k-points): 10 s (bands at 18 k-points) and 22 s (with a search for the band edges over many further k-points) on 16 vCPUs (AMD EPYC).", "Together these used 38 vCPU-hours."]}}